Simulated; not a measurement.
{"material": "amorphous SiO₂/largely crystalline HfO₂ with an oxide layer of 50% Nb and 50% P", "family": "dipole layers between amorphous silica and largely crystalline hafnia", "design": {"dopant": "P", "codopant": "Nb", "share": 50}, "added_cations_1e14_per_cm2": {"Nb": 3.63, "P": 3.63}, "method": "Learned potentials made this structure. NEP89 quenched the two films, and PET-MAD relaxed them, and then, with every mass set to 25 u, melted the middle of the stack at 5000 K, held it at 3200 K for 4.5 ps, cooled it to 1400 K in 9 ps and then to 100 K, and relaxed it. r²SCAN at 500 eV (PAW, Γ point, dipole correction) then relaxed it for up to 12 steps, towards 0.12 eV/Å. Atoms tagged 0 stayed where the potentials put them, and those tagged 2 moved as one body. The undoped stacks' and crystalline oxides' values were calculated beforehand in the DFT code, with the same PAW files. A threshold shift is the vacuum step of a blank, which is the same stack with a layer of HfO₂, less this stack's. In trials with P alone, no chain of bonds joined the silica to the hafnia in 3 of 16 cells. The shift of such a cell is that of two separate faces with the oxide between them, and not of a bonded gate stack.", "check_against_measurements": "This method missed its check: for six elements, differences between mean shifts were 0.32 V off, where 0.25 was allowed and predicting no change gives 0.44. That supports a large change's direction, and not its size. The other quantities are unchecked. No measured shift was compared for Nb. No measured shift was compared for P.", "limits": "There is no silicon channel, gate metal or fixed charge, and the layer was put at the interface by hand. The potentials have no explicit long-range electrostatics. PET-MAD's energies favour large dipoles more than r²SCAN's do, so it probably exaggerates differences between layers. The slab's free faces can set its gap. The melt's height is fixed by an assumed volume for each oxide, which the added thickness mostly repeats.", "note": "This is one small glass. Its step scatters from glass to glass by 0.6 to 1.2 V, depending on the layer, so only the mean of many is a prediction. A state's shares are as the DFT code divides it among the atoms, and another division would give other shares.", "zero_of_the_shifts": "The blank only adds HfO₂ to HfO₂, which should shift nothing, yet its vacuum step lies 0.26 ± 0.05 V from that of the stack with no layer, for an unknown cause. So the zero of these shifts is unsure by about that much, and those from the blank were mostly more negative than the measured ones.", "threshold_shift_of_all_cells_V": {"mean": -0.368, "standard_error": 0.099, "cells": 125, "mean_from_the_stack_with_no_layer": -0.098}, "r2SCAN": {"vacuum_step_hafnia_less_silica_eV": -1.014, "slab_gap_eV": 3.096, "highest_filled_state_shares": {"O": 0.95, "Si": 0.0, "Hf": 0.05, "P": 0.0, "Nb": 0.0}, "lowest_empty_state_shares": {"O": 0.31, "Si": 0.0, "Hf": 0.04, "P": 0.01, "Nb": 0.63}, "threshold_shift_V": -0.511, "largest_force_left_eV_per_angstrom": 0.461, "dopants": {"Nb": {"effective_coordination_number": 4.74, "oxygen_bond_angstrom": 1.932, "share_of_its_oxygens_on_Si": 0.24, "share_of_its_oxygens_on_Hf": 0.53}, "P": {"effective_coordination_number": 3.65, "oxygen_bond_angstrom": 1.525, "share_of_its_oxygens_on_Si": 0.21, "share_of_its_oxygens_on_Hf": 0.36}}, "Si_O_Si_bridges": 43, "oxygens_on_one_Si": 10, "O_O_bonds": 0}, "structure_from_the_learned_potentials": {"cell_angstrom": [10.5, 10.5, 30.0], "elements": "O Si Si O O O Si O O O O Si O Si Si O Si Si O O O Si Si O O O O O O O O O Si O O O Si Si O O O Si O O O O Si O Si O Si O O O O Si O O Si Si O O Si Si O O Si O Si O O O Hf O O Hf O O Hf O O O Hf Hf Hf O O Hf O O Hf O O Hf O O O Hf O O O O O O Hf Hf O O O O O O O O O O O Hf Hf O O O O O O Hf Hf O O Hf O O Hf Hf Hf O O O O Hf O Hf Hf Hf P O O O P Nb O O O Nb O O O O O Nb O P O O O O O O P O Nb O", "tags": "1101111001111010111110111011011110010100000000110000011001111100100100001221221122211221221112221111111221112112122212211121221222112222211112211111111111111111111111111111", "positions_angstrom": [[1.502, 2.607, 9.627], [2.467, 8.481, 9.175], [0.545, 3.571, 8.814], [8.169, 2.656, 11.916], [10.334, 4.424, 9.99], [0.81, 0.631, 11.068], [4.741, 1.194, 11.486], [4.433, 6.752, 5.228], [5.133, 9.379, 5.724], [7.038, 9.402, 9.188], [4.86, 5.494, 9.456], [9.812, 5.738, 10.72], [0.983, 7.984, 15.065], [8.955, 9.348, 6.864], [4.46, 9.991, 13.938], [5.259, 4.156, 5.284], [1.256, 7.92, 11.833], [9.933, 7.537, 15.085], [2.336, 7.395, 12.929], [5.505, 10.49, 10.762], [9.109, 5.28, 12.177], [8.358, 6.497, 8.118], [2.496, 7.883, 14.483], [5.698, 2.456, 11.235], [3.333, 1.44, 10.776], [4.256, 7.725, 7.665], [8.863, 6.539, 9.682], [0.521, 6.621, 11.244], [6.817, 6.023, 8.041], [8.748, 8.314, 14.277], [0.207, 8.948, 12.505], [3.003, 9.439, 14.334], [5.433, 9.888, 9.269], [9.848, 2.943, 7.84], [9.446, 10.3, 8.078], [5.125, 10.451, 19.137], [4.066, 5.213, 5.662], [1.816, 1.845, 11.015], [5.896, 3.523, 7.694], [5.955, 1.586, 5.768], [10.474, 4.151, 5.551], [6.244, 3.152, 6.148], [1.408, 8.662, 7.901], [2.59, 8.597, 5.66], [10.284, 9.016, 5.939], [8.441, 7.936, 7.438], [7.223, 2.626, 10.641], [9.03, 10.022, 10.794], [6.064, 0.06, 6.382], [7.864, 3.404, 5.961], [1.165, 8.214, 6.368], [2.559, 4.74, 5.214], [1.379, 4.453, 7.717], [7.729, 1.462, 9.576], [3.883, 9.304, 9.336], [1.242, 4.994, 6.165], [0.971, 6.608, 6.197], [2.614, 6.834, 9.279], [10.164, 10.367, 11.912], [8.332, 10.44, 9.395], [4.4, 0.808, 13.019], [7.13, 4.068, 9.858], [9.262, 3.897, 6.626], [3.867, 6.323, 8.454], [9.804, 0.804, 13.144], [5.434, 0.229, 7.882], [4.122, 8.143, 6.067], [1.803, 8.787, 10.597], [6.134, 4.733, 8.755], [9.126, 5.378, 7.268], [7.634, 10.082, 6.225], [3.843, 5.244, 7.261], [5.03, 9.601, 20.894], [5.514, 7.732, 22.97], [5.513, 10.455, 22.776], [7.241, 7.938, 19.343], [9.013, 7.731, 22.968], [7.265, 5.245, 24.731], [8.985, 5.529, 20.65], [3.774, 6.165, 21.2], [9.016, 10.455, 22.776], [0.263, 2.805, 24.781], [9.013, 3.952, 24.358], [7.566, 2.717, 19.35], [8.705, 0.565, 17.134], [3.762, 5.246, 24.731], [9.012, 2.481, 22.968], [10.338, 8.338, 18.277], [3.763, 8.054, 24.783], [7.263, 2.804, 24.786], [8.917, 10.499, 20.565], [0.285, 1.336, 21.107], [10.338, 3.577, 13.714], [9.015, 9.202, 24.359], [0.264, 8.054, 24.782], [0.264, 10.496, 24.733], [7.306, 6.658, 21.056], [0.578, 2.658, 19.477], [6.813, 1.331, 17.833], [9.986, 5.993, 14.429], [9.04, 1.732, 15.686], [9.23, 1.437, 18.973], [9.448, 3.823, 19.715], [0.262, 5.246, 24.731], [2.014, 3.952, 24.357], [8.37, 1.98, 13.813], [5.034, 8.644, 17.367], [1.503, 7.407, 18.511], [7.263, 10.494, 24.733], [3.727, 0.761, 21.185], [7.362, 9.756, 16.37], [9.015, 5.205, 22.773], [0.595, 2.711, 17.466], [2.014, 10.454, 22.776], [5.514, 5.206, 22.775], [5.514, 2.481, 22.97], [7.195, 9.397, 20.814], [5.514, 3.952, 24.358], [7.263, 6.617, 23.257], [2.209, 4.405, 14.245], [7.525, 1.532, 20.956], [9.065, 6.956, 19.2], [2.014, 2.48, 22.968], [0.348, 6.366, 21.091], [3.764, 2.805, 24.784], [3.763, 1.365, 23.259], [5.439, 5.647, 20.192], [7.264, 8.053, 24.785], [2.013, 5.205, 22.774], [2.014, 9.201, 24.358], [7.104, 4.372, 20.309], [5.336, 7.807, 20.051], [0.263, 6.616, 23.257], [5.514, 9.202, 24.359], [0.262, 1.366, 23.258], [2.013, 7.732, 22.966], [3.763, 10.496, 24.734], [0.35, 10.402, 17.067], [0.18, 9.373, 20.156], [1.938, 10.466, 20.661], [2.973, 8.742, 20.604], [7.263, 1.366, 23.259], [3.763, 6.617, 23.257], [2.162, 6.861, 20.267], [1.483, 3.193, 13.904], [1.535, 2.025, 14.939], [5.517, 4.857, 16.015], [2.08, 4.056, 19.634], [9.364, 4.844, 13.639], [5.292, 0.086, 17.294], [6.372, 7.366, 15.507], [3.225, 3.34, 17.479], [1.841, 1.088, 18.953], [5.108, 6.897, 16.654], [7.395, 3.806, 17.349], [3.618, 5.716, 18.614], [5.494, 8.838, 13.396], [9.537, 7.585, 16.625], [3.523, 7.097, 15.487], [7.04, 9.179, 14.547], [3.533, 0.716, 16.95], [6.512, 3.761, 16.147], [8.536, 9.464, 18.687], [8.121, 4.262, 14.25], [1.74, 2.651, 12.456], [4.659, 3.771, 19.553], [6.239, 6.38, 18.287], [6.439, 2.608, 15.228], [3.389, 4.145, 18.725], [5.278, 10.343, 15.293], [1.667, 1.334, 16.891], [7.336, 0.27, 13.702]]}, "structure_after_r2SCAN": {"cell_angstrom": [10.5, 10.5, 30.0], "elements": "O Si Si O O O Si O O O O Si O Si Si O Si Si O O O Si Si O O O O O O O O O Si O O O Si Si O O O Si O O O O Si O Si O Si O O O O Si O O Si Si O O Si Si O O Si O Si O O O Hf O O Hf O O Hf O O O Hf Hf Hf O O Hf O O Hf O O Hf O O O Hf O O O O O O Hf Hf O O O O O O O O O O O Hf Hf O O O O O O Hf Hf O O Hf O O Hf Hf Hf O O O O Hf O Hf Hf Hf P O O O P Nb O O O Nb O O O O O Nb O P O O O O O O P O Nb O", "tags": "1101111001111010111110111011011110010100000000110000011001111100100100001221221122211221221112221111111221112112122212211121221222112222211112211111111111111111111111111111", "positions_angstrom": [[1.336, 2.509, 9.678], [2.485, 8.501, 9.16], [0.545, 3.571, 8.814], [8.56, 2.744, 11.633], [10.376, 4.518, 9.94], [1.154, 0.73, 11.532], [4.774, 1.494, 11.545], [4.433, 6.752, 5.228], [5.133, 9.379, 5.724], [7.043, 9.495, 9.342], [4.854, 5.48, 9.452], [9.821, 5.819, 10.666], [0.654, 8.156, 14.888], [8.955, 9.348, 6.864], [4.194, 10.197, 13.876], [5.259, 4.156, 5.284], [1.199, 8.021, 11.768], [9.603, 7.69, 14.865], [2.272, 7.572, 12.898], [5.355, 10.779, 10.694], [8.962, 5.461, 12.026], [8.358, 6.497, 8.118], [2.199, 8.18, 14.41], [6.012, 2.54, 11.52], [3.462, 2.103, 10.846], [4.256, 7.725, 7.665], [8.885, 6.63, 9.644], [0.537, 6.667, 11.227], [6.817, 6.023, 8.041], [8.47, 8.381, 13.907], [0.118, 9.013, 12.432], [2.686, 9.735, 14.224], [5.427, 9.98, 9.312], [9.848, 2.943, 7.84], [9.446, 10.3, 8.078], [4.36, 10.758, 18.989], [4.066, 5.213, 5.662], [1.878, 2.098, 11.148], [5.896, 3.523, 7.694], [5.955, 1.586, 5.768], [10.474, 4.151, 5.551], [6.244, 3.152, 6.148], [1.408, 8.662, 7.901], [2.59, 8.597, 5.66], [10.284, 9.016, 5.939], [8.441, 7.936, 7.438], [7.376, 2.692, 10.576], [9.237, 10.355, 10.716], [6.064, 0.06, 6.382], [7.864, 3.404, 5.961], [1.165, 8.214, 6.368], [2.559, 4.74, 5.214], [1.379, 4.453, 7.717], [7.673, 1.53, 9.454], [3.921, 9.289, 9.376], [1.242, 4.994, 6.165], [0.971, 6.608, 6.197], [2.633, 6.856, 9.297], [10.248, 10.532, 11.982], [8.364, 10.536, 9.381], [4.225, 1.045, 12.99], [7.159, 4.119, 9.834], [9.262, 3.897, 6.626], [3.867, 6.323, 8.454], [9.655, 0.841, 13.223], [5.434, 0.229, 7.882], [4.122, 8.143, 6.067], [1.735, 8.871, 10.519], [6.134, 4.733, 8.755], [9.126, 5.378, 7.268], [7.634, 10.082, 6.225], [3.843, 5.244, 7.261], [4.226, 9.881, 20.734], [4.719, 8.1, 22.764], [4.718, 10.823, 22.571], [6.408, 8.353, 19.043], [8.219, 8.099, 22.763], [6.471, 5.613, 24.526], [8.187, 5.914, 20.434], [3.004, 6.533, 21.038], [8.221, 10.822, 22.572], [-0.532, 3.172, 24.576], [8.219, 4.32, 24.153], [6.865, 3.077, 19.179], [8.268, 0.991, 16.897], [2.968, 5.614, 24.526], [8.217, 2.848, 22.763], [9.563, 8.643, 18.086], [2.968, 8.422, 24.578], [6.468, 3.172, 24.581], [8.144, 10.817, 20.352], [-0.482, 1.678, 20.92], [10.134, 3.807, 13.604], [8.22, 9.569, 24.154], [-0.531, 8.421, 24.577], [-0.53, 10.864, 24.528], [6.503, 6.999, 20.872], [-0.197, 2.992, 19.313], [6.166, 1.559, 17.572], [9.632, 6.108, 14.35], [8.558, 2.157, 15.442], [8.523, 1.796, 18.814], [8.7, 4.194, 19.528], [-0.532, 5.614, 24.526], [1.22, 4.319, 24.152], [8.135, 2.071, 13.523], [5.18, 8.939, 17.37], [0.771, 7.812, 18.35], [6.469, 10.862, 24.528], [2.956, 1.065, 20.996], [7.471, 10.01, 15.875], [8.221, 5.573, 22.568], [-0.108, 3.011, 17.303], [1.22, 10.822, 22.571], [4.72, 5.574, 22.57], [4.72, 2.848, 22.765], [6.418, 9.712, 20.588], [4.72, 4.32, 24.153], [6.468, 6.984, 23.052], [1.904, 4.806, 14.263], [6.757, 1.864, 20.744], [8.229, 7.322, 18.954], [1.22, 2.848, 22.763], [-0.453, 6.735, 20.872], [2.969, 3.172, 24.579], [2.969, 1.733, 23.054], [4.704, 5.982, 20.117], [6.47, 8.421, 24.58], [1.218, 5.573, 22.57], [1.219, 9.569, 24.154], [6.372, 4.688, 20.159], [4.541, 8.099, 19.819], [-0.532, 6.984, 23.052], [4.72, 9.57, 24.154], [-0.532, 1.733, 23.053], [1.218, 8.1, 22.761], [2.969, 10.863, 24.529], [-0.222, 10.757, 16.918], [-0.6, 9.728, 19.969], [1.164, 10.767, 20.488], [2.2, 9.048, 20.422], [6.468, 1.734, 23.054], [2.968, 6.984, 23.052], [1.394, 7.117, 20.046], [1.244, 3.573, 13.881], [1.25, 2.395, 14.888], [5.033, 5.176, 15.716], [1.301, 4.373, 19.534], [9.079, 4.982, 13.488], [4.714, 0.389, 17.187], [6.153, 7.596, 15.323], [2.492, 3.558, 17.441], [1.174, 1.457, 18.824], [4.869, 7.151, 16.445], [6.766, 4.029, 17.138], [2.797, 5.99, 18.502], [5.162, 9.038, 13.27], [9.118, 7.765, 16.369], [3.214, 7.531, 15.525], [6.85, 9.349, 14.263], [2.947, 0.916, 16.768], [5.95, 4.004, 15.886], [7.805, 9.853, 18.449], [7.799, 4.352, 13.928], [1.649, 3.096, 12.443], [3.893, 4.092, 19.49], [5.56, 6.518, 18.144], [5.869, 2.874, 14.963], [2.63, 4.438, 18.656], [5.02, 10.474, 15.254], [1.127, 1.707, 16.823], [7.012, 0.442, 13.321]]}, "run_times": ["melt and quench of 2 cells with the learned potential PET-MAD, 64 runs (172 atoms): 2,159 to 6,848 s each on 4 vCPUs (AMD EPYC, Intel Xeon).", "r²SCAN relaxation, 127 runs (172 atoms): 137 to 785 s each on 16 vCPUs (AMD EPYC, Intel Xeon).", "HSE06 single point, 4 runs (172 atoms): 536 to 922 s each on 16 vCPUs (AMD EPYC, Intel Xeon)."]}